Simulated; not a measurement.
{"formula": "Mn(H2PO2)2", "space_group": "R-3", "property": "relaxed structure and formation energy", "method": {"name": "r²SCAN", "program": "dft", "known_error": "On oxides and halides in our tests, it missed measured formation enthalpies by 0.07 eV per atom and volumes by 1% on average. Its competing phases and elements may have used any of our builds. Put on one zero, their energies agreed within 0.13 meV per atom in nine of ten, but about one magnetic run in fifty ended in another state."}, "notes": ["A learned potential took the relaxation's first steps, and DFT finished it. No distortion of lower symmetry was looked for, except any that an order of spins or orbitals brings, so the crystal may be unstable against one.", "The hull is built from a list of measured and predicted phases of these elements, in the same method. Most of those were relaxed by a learned potential and then loosely by DFT, which in a few left the potential's cell as it was.", "In our tests the cohesive energies of 22 transition metals missed by 0.4 eV per atom on average, and a compound carries its elements' errors in proportion.", "The formation energy leaves out zero-point energy, which matters with so much hydrogen.", "A label such as H1 counts that element's sites, in the structure's order.", "Our list of phases has no other structure of this formula, so none was compared.", "Its gap is called direct or indirect in the zone of the magnetic cell, which is twice as large as the crystal's primitive cell and folds its bands.", "r²SCAN can choose the wrong magnetic order, or give one to a crystal that really has none."], "caution": "Some of these results are doubtful; see the notes after them.", "values": {"formation_energy_eV_per_atom": -1.286, "energy_above_hull_meV_per_atom": 43, "cohesive_energy_eV_per_atom": 4.08, "band_gap_eV": 3.75, "gap_is_direct": false, "least_direct_gap_eV": 3.76, "density_g_per_cm3": 1.86, "volume_Å3_per_atom": 14.97, "magnetic_order": "antiferromagnetic", "kind_of_order_is_decided_in_this_method": true, "net_moment_μB_per_formula_unit": 0.0, "dimensions_of_bonding": 3, "is_polar": false, "nearest_neighbours_Å": {"H–P": 1.41, "P–O": 1.5, "Mn–O": 2.09}, "neighbours": {"Mn": "6 O at 2.09 to 2.26 Å [MnO₆ octahedron, angles 78 to 100°]", "H1, H2, H3 and H4": "1 P at 1.41 Å", "P1 and P2": "2 H at 1.41 Å and 2 O at 1.50 to 1.53 Å (O–P–O 116 to 117°)", "O1 and O3": "1 P at 1.52 to 1.53 Å and 2 Mn at 2.17 to 2.26 Å", "O2 and O4": "1 P at 1.50 Å and 1 Mn at 2.09 to 2.12 Å (P–O–Mn 132 to 143°)"}, "shortest_distances_of_other_pairs_Å": {"Mn–Mn": 3.38}, "lowest_mixture_of_other_formulas": [{"formula": "Mn2P2O7", "space_group": "C2/m", "share_of_atoms": 0.429, "formation_energy_eV_per_atom": -2.341}, {"formula": "PH3", "space_group": "Pnma", "share_of_atoms": 0.312, "formation_energy_eV_per_atom": -0.032, "structure_is_from": "our own calculations"}, {"formula": "MnH2P2O7", "space_group": "C2/c", "share_of_atoms": 0.156, "formation_energy_eV_per_atom": -2.025, "structure_is_from": "the Materials Project"}, {"formula": "H2", "share_of_atoms": 0.104}], "energy_above_that_mixture_meV_per_atom": 43}, "structure": {"cell": {"a": 20.627, "c": 8.046}, "sites": [["Mn", "18f", 0.0273, 0.2947, 0.3104], ["H", "18f", 0.04, 0.5003, 0.3526], ["H", "18f", 0.0351, 0.2024, 0.8772], ["H", "18f", 0.0701, 0.8869, 0.613], ["H", "18f", 0.0883, 0.8483, 0.1239], ["P", "18f", 0.0228, 0.7866, 0.0605], ["P", "18f", 0.0772, 0.5498, 0.2196], ["O", "18f", 0.0147, 0.7157, 0.1393], ["O", "18f", 0.023, 0.79, 0.8737], ["O", "18f", 0.0412, 0.5982, 0.194], ["O", "18f", 0.0798, 0.5072, 0.0707]], "relaxed_in": "r²SCAN", "before_relaxation": {"source": "a calculated one from the Materials Project", "space_group": "R-3", "cell": {"a": 21.126, "c": 8.267}, "sites": [["Mn", "18f", 0.0278, 0.2945, 0.31], ["H", "18f", 0.04, 0.5001, 0.342], ["H", "18f", 0.042, 0.2124, 0.8795], ["H", "18f", 0.0719, 0.8869, 0.6035], ["H", "18f", 0.0797, 0.8464, 0.1209], ["P", "18f", 0.0182, 0.7823, 0.0604], ["P", "18f", 0.0762, 0.5494, 0.2128], ["O", "18f", 0.016, 0.7154, 0.1394], ["O", "18f", 0.0186, 0.7859, 0.8771], ["O", "18f", 0.0418, 0.5982, 0.1923], ["O", "18f", 0.0781, 0.5073, 0.0663]]}}, "notes_on_the_results": {"notes": ["Through its 6 O, Mn shares edges with 2 Mn, and corners with 6 P. Through its 2 H and 2 O, each P shares corners with 3 Mn.", "The formation energy is relative to antiferromagnetic δ-Mn (lower in r²SCAN than its usual form), H₂ molecules, black P (measured enthalpies usually start from red P or else from white P, which lies higher) and O₂ molecules.", "The relaxed crystal is itself among the listed phases, one from the Materials Project, and the Materials Project or the COD lists a sample in its space group.", "Without a U, the gap in r²SCAN of a compound with moments on an open d shell can be several times too narrow."]}, "run_times": {"relaxation_and_ground_state": ["The learned potential PET-OMat, first guess at the structure, which DFT may not use (66 atoms): 17 s on 4 vCPUs (AMD EPYC).", "r²SCAN single point, 18 runs (spin-polarised): from 11 s (66 atoms, 16 k-points, light settings) to 62 s (66 atoms, 54 k-points) on 16 vCPUs, summing to 6.5 min.", "r²SCAN relaxation (66 atoms, 3×3×3 k-mesh, spin-polarised, 10 steps): 58 s on 16 vCPUs (AMD EPYC).", "r²SCAN single point with band energies, 2 runs (132 atoms, 3×3×3 k-mesh, bands at 18 k-points, spin-polarised): 82 s to 1.9 min each on 16 vCPUs (AMD EPYC).", "Together these used 2.9 vCPU-hours."]}}